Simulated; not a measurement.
{"material": "amorphous AlDyO₃ on 4H-SiC", "family": "amorphous insulators on GaN and silicon carbide", "design": {"channel": "4H-SiC", "host": "Dy", "guest": "Al", "share": 0.5, "nitrogen": 0}, "what": "one periodic stack of amorphous AlDyO₃ and 4H-SiC(0001), with two interfaces", "formula": "Al20Dy20C120H24O72Si120", "method": "Quenched from the melt with the learned potential PET-MAD, and partly relaxed in r²SCAN (our DFT code) with the channel's inner planes held. The barriers use this stack's line-up, HSE06 edges for the channel, and dielectric-dependent PBE0 edges for the vibrating glass. The channel is two mirrored halves, whose backs are capped with hydrogen and face each other across a gap.", "check_against_measurements": {"summary": "Barriers for holes were compared with 18 photoemission values from three groups, mostly of simple oxides on GaN. A change of insulator within one group's values was 0.63 eV off, against 1.03 eV for predicting no change, but among the metal oxides alone it was hardly better than predicting no change. Barriers for electrons failed the same check (1.6 eV off, no better than no change), and oxynitrides, the interface's own dipole and the other properties are unchecked.", "properties": {"barrier for holes": {"bar": "missed, with an error in a change of 0.63 eV, where 0.5 was allowed and predicting no change gives 1.03", "least_change_taken_as_resolved": "0.65 eV"}}, "failed": {"barrier for electrons": "an error in a change of 1.63 eV, against a bar of 0.50 and 1.60 for predicting no change"}}, "known_limit": "Against 12 measured cases on GaN and SiC, ten of this method's conduction edges were within about 0.8 eV, as often high as low. MgO's was about 3 eV too low, and that of an oxide of Al and Ti 1.5 eV too high. So a change in the barrier for electrons between insulators was no better than predicting none. Where our DFT code holds a lanthanide's 4f shell in the core, it uses pslibrary's PAW files with an added f projector. That projector was set by agreement with VASP, so a repeat in VASP isn't wholly independent.", "caveats": ["The learned potential treated Dy as Y. DFT has Dy with its 4f shell in the core, so the edges leave out any 4f levels.", "By our own rule, a cell is partly crystallised if its cations' strongest Bragg peak is over half a perfect crystal's. Glassy ones have 0.15 to 0.4 of it, and some lie between.", "The hybrid's gaps of these glasses can miss those of real films by about 2 eV either way. Silica's is 9.9 eV against a measured 8.9 (Afanas'ev and Stesmans, 2000), and MgO's barriers on GaN are 2.3 eV for holes and 0.1 for electrons, against a measured 1.2 and 2.8 (Supardan and colleagues, 2019)."], "against_photoemission": "This very pair wasn't compared. In the check's Al₂O₃ on 4H-SiC, the insulator's conduction edge over the channel's valence edge is 0.82 eV below one group's measured value, and the barrier for holes is 0.71 eV above one group's measured value. In the check's Al₂Hf₂O₇ on 4H-SiC, the insulator's conduction edge over the channel's valence edge is 0.24 eV below one group's measured value, and the barrier for holes is 1.01 eV above one group's measured value. This design may miss by another amount.", "quench_ps": 13.8, "partly_crystallised": false, "strongest_bragg_peak_of_the_cations": 0.298, "barriers_ev": {"electrons": 0.424, "holes": 2.743}, "r2scan_gap_at_one_k_point_ev": 2.9, "largest_force_left_ev_angstrom": 0.113, "structure_from_learned_potential": {"lattice_angstrom": [[9.228, 5.328, 0.0], [-9.228, 5.328, 0.0], [0.0, 0.0, 44.461]], "sites_fractional": [["Si", 0.0038, 0.505, 0.6146], ["Si", 0.1723, 0.8332, 0.6175], ["Si", 0.0063, 0.9996, 0.6167], ["Si", 0.164, 0.3387, 0.6166], ["Si", 0.3371, 0.6654, 0.6153], ["Si", 0.3361, 0.1661, 0.6152], ["Si", 0.4982, 0.4975, 0.6167], ["Si", 0.6678, 0.8287, 0.6182], ["Si", 0.5037, 0.0019, 0.6178], ["Si", 0.6733, 0.3366, 0.6168], ["Si", 0.833, 0.663, 0.6173], ["Si", 0.8338, 0.1643, 0.617], ["C", 0.1713, 0.6695, 0.6017], ["C", 0.3361, 0.9996, 0.6024], ["C", 0.1685, 0.17, 0.603], ["C", 0.3335, 0.4975, 0.6015], ["C", 0.5051, 0.8357, 0.603], ["C", 0.5034, 0.333, 0.603], ["C", 0.6668, 0.664, 0.603], ["C", 0.8366, 0.9975, 0.6037], ["C", 0.6689, 0.1675, 0.6029], ["C", 0.8356, 0.5013, 0.6014], ["C", 0.0028, 0.8315, 0.6036], ["C", 0.9979, 0.3334, 0.6022], ["Si", 0.1675, 0.6678, 0.5595], ["Si", 0.3339, 0.9995, 0.5598], ["Si", 0.1667, 0.1674, 0.5599], ["Si", 0.3333, 0.4993, 0.5595], ["Si", 0.5013, 0.8341, 0.5602], ["Si", 0.5008, 0.3333, 0.5599], ["Si", 0.6665, 0.6664, 0.5602], ["Si", 0.8337, 0.9992, 0.5603], ["Si", 0.6669, 0.1668, 0.5601], ["Si", 0.8334, 0.5002, 0.5594], ["Si", 0.0003, 0.8328, 0.5603], ["Si", 0.9994, 0.3331, 0.5597], ["C", 0.1667, 0.5, 0.5457], ["C", 0.3333, 0.8333, 0.5457], ["C", 0.1667, 1.0, 0.5457], ["C", 0.3333, 0.3333, 0.5457], ["C", 0.5, 0.6667, 0.5457], ["C", 0.5, 0.1667, 0.5457], ["C", 0.6667, 0.5, 0.5457], ["C", 0.8333, 0.8333, 0.5457], ["C", 0.6667, 1.0, 0.5457], ["C", 0.8333, 0.3333, 0.5457], ["C", 0.0, 0.6667, 0.5457], ["C", 0.0, 0.1667, 0.5457], ["Si", 0.1667, 0.5, 0.5031], ["Si", 0.3333, 0.8333, 0.5031], ["Si", 0.1667, 1.0, 0.5031], ["Si", 0.3333, 0.3333, 0.5031], ["Si", 0.5, 0.6667, 0.5031], ["Si", 0.5, 0.1667, 0.5031], ["Si", 0.6667, 0.5, 0.5031], ["Si", 0.8333, 0.8333, 0.5031], ["Si", 0.6667, 1.0, 0.5031], ["Si", 0.8333, 0.3333, 0.5031], ["Si", 0.0, 0.6667, 0.5031], ["Si", 0.0, 0.1667, 0.5031], ["C", 0.1667, 0.6667, 0.4889], ["C", 0.3333, 0.0, 0.4889], ["C", 0.1667, 0.1667, 0.4889], ["C", 0.3333, 0.5, 0.4889], ["C", 0.5, 0.8333, 0.4889], ["C", 0.5, 0.3333, 0.4889], ["C", 0.6667, 0.6667, 0.4889], ["C", 0.8333, 0.0, 0.4889], ["C", 0.6667, 0.1667, 0.4889], ["C", 0.8333, 0.5, 0.4889], ["C", 0.0, 0.8333, 0.4889], ["C", 0.0, 0.3333, 0.4889], ["Si", 0.1667, 0.6667, 0.4465], ["Si", 0.3333, 0.0, 0.4465], ["Si", 0.1667, 0.1667, 0.4465], ["Si", 0.3333, 0.5, 0.4465], ["Si", 0.5, 0.8333, 0.4465], ["Si", 0.5, 0.3333, 0.4465], ["Si", 0.6667, 0.6667, 0.4465], ["Si", 0.8333, 0.0, 0.4465], ["Si", 0.6667, 0.1667, 0.4465], ["Si", 0.8333, 0.5, 0.4465], ["Si", 0.0, 0.8333, 0.4465], ["Si", 0.0, 0.3333, 0.4465], ["C", 1.0, 0.5, 0.4324], ["C", 0.1667, 0.8333, 0.4324], ["C", 0.0, 0.0, 0.4324], ["C", 0.1667, 0.3333, 0.4324], ["C", 0.3333, 0.6667, 0.4324], ["C", 0.3333, 0.1667, 0.4324], ["C", 0.5, 0.5, 0.4324], ["C", 0.6667, 0.8333, 0.4324], ["C", 0.5, 1.0, 0.4324], ["C", 0.6667, 0.3333, 0.4324], ["C", 0.8333, 0.6667, 0.4324], ["C", 0.8333, 0.1667, 0.4324], ["Si", 1.0, 0.5, 0.3898], ["Si", 0.1667, 0.8333, 0.3898], ["Si", 0.0, 0.0, 0.3898], ["Si", 0.1667, 0.3333, 0.3898], ["Si", 0.3333, 0.6667, 0.3898], ["Si", 0.3333, 0.1667, 0.3898], ["Si", 0.5, 0.5, 0.3898], ["Si", 0.6667, 0.8333, 0.3898], ["Si", 0.5, 1.0, 0.3898], ["Si", 0.6667, 0.3333, 0.3898], ["Si", 0.8333, 0.6667, 0.3898], ["Si", 0.8333, 0.1667, 0.3898], ["C", 0.1667, 0.6667, 0.3757], ["C", 0.3333, 0.0, 0.3757], ["C", 0.1667, 0.1667, 0.3757], ["C", 0.3333, 0.5, 0.3757], ["C", 0.5, 0.8333, 0.3757], ["C", 0.5, 0.3333, 0.3757], ["C", 0.6667, 0.6667, 0.3757], ["C", 0.8333, 0.0, 0.3757], ["C", 0.6667, 0.1667, 0.3757], ["C", 0.8333, 0.5, 0.3757], ["C", 0.0, 0.8333, 0.3757], ["C", 0.0, 0.3333, 0.3757], ["H", 0.1667, 0.6667, 0.3516], ["H", 0.3333, 0.0, 0.3516], ["H", 0.1667, 0.1667, 0.3516], ["H", 0.3333, 0.5, 0.3516], ["H", 0.5, 0.8333, 0.3516], ["H", 0.5, 0.3333, 0.3516], ["H", 0.6667, 0.6667, 0.3516], ["H", 0.8333, 0.0, 0.3516], ["H", 0.6667, 0.1667, 0.3516], ["H", 0.8333, 0.5, 0.3516], ["H", 0.0, 0.8333, 0.3516], ["H", 0.0, 0.3333, 0.3516], ["Si", 0.0041, 0.5068, 0.0004], ["Si", 0.1663, 0.836, 0.0008], ["Si", 0.9961, 0.0015, 0.9987], ["Si", 0.1611, 0.3317, 0.9975], ["Si", 0.3306, 0.6663, 0.0003], ["Si", 0.3305, 0.1671, 0.9997], ["Si", 0.4939, 0.5029, 0.9993], ["Si", 0.6657, 0.8335, 0.9989], ["Si", 0.499, 0.0032, 0.9993], ["Si", 0.6706, 0.3341, 0.9996], ["Si", 0.8325, 0.6678, 0.0001], ["Si", 0.8299, 0.1693, 0.9997], ["C", 0.1681, 0.6711, 0.0151], ["C", 0.3326, 0.0021, 0.014], ["C", 0.1637, 0.1672, 0.0129], ["C", 0.3275, 0.4984, 0.0138], ["C", 0.499, 0.8346, 0.0127], ["C", 0.5009, 0.3356, 0.0124], ["C", 0.6644, 0.6663, 0.0138], ["C", 0.8315, 0.0024, 0.0136], ["C", 0.6647, 0.1675, 0.0145], ["C", 0.834, 0.5018, 0.0137], ["C", 0.9989, 0.8359, 0.0136], ["C", 0.9982, 0.3354, 0.0132], ["Si", 0.1671, 0.6674, 0.0571], ["Si", 0.3333, 0.0004, 0.0566], ["Si", 0.1658, 0.1667, 0.056], ["Si", 0.3319, 0.4994, 0.0564], ["Si", 0.5, 0.8337, 0.0561], ["Si", 0.5004, 0.3339, 0.056], ["Si", 0.6661, 0.6665, 0.0564], ["Si", 0.8331, 0.0005, 0.0562], ["Si", 0.6663, 0.1667, 0.0567], ["Si", 0.8332, 0.5002, 0.0566], ["Si", 0.9998, 0.8341, 0.0565], ["Si", 0.0, 0.3336, 0.0562], ["C", 0.1667, 0.5, 0.0707], ["C", 0.3333, 0.8333, 0.0707], ["C", 0.1667, 1.0, 0.0707], ["C", 0.3333, 0.3333, 0.0707], ["C", 0.5, 0.6667, 0.0707], ["C", 0.5, 0.1667, 0.0707], ["C", 0.6667, 0.5, 0.0707], ["C", 0.8333, 0.8333, 0.0707], ["C", 0.6667, 1.0, 0.0707], ["C", 0.8333, 0.3333, 0.0707], ["C", 0.0, 0.6667, 0.0707], ["C", 0.0, 0.1667, 0.0707], ["Si", 0.1667, 0.5, 0.1133], ["Si", 0.3333, 0.8333, 0.1133], ["Si", 0.1667, 1.0, 0.1133], ["Si", 0.3333, 0.3333, 0.1133], ["Si", 0.5, 0.6667, 0.1133], ["Si", 0.5, 0.1667, 0.1133], ["Si", 0.6667, 0.5, 0.1133], ["Si", 0.8333, 0.8333, 0.1133], ["Si", 0.6667, 1.0, 0.1133], ["Si", 0.8333, 0.3333, 0.1133], ["Si", 0.0, 0.6667, 0.1133], ["Si", 0.0, 0.1667, 0.1133], ["C", 0.1667, 0.6667, 0.1274], ["C", 0.3333, 0.0, 0.1274], ["C", 0.1667, 0.1667, 0.1274], ["C", 0.3333, 0.5, 0.1274], ["C", 0.5, 0.8333, 0.1274], ["C", 0.5, 0.3333, 0.1274], ["C", 0.6667, 0.6667, 0.1274], ["C", 0.8333, 0.0, 0.1274], ["C", 0.6667, 0.1667, 0.1274], ["C", 0.8333, 0.5, 0.1274], ["C", 0.0, 0.8333, 0.1274], ["C", 0.0, 0.3333, 0.1274], ["Si", 0.1667, 0.6667, 0.1699], ["Si", 0.3333, 0.0, 0.1699], ["Si", 0.1667, 0.1667, 0.1699], ["Si", 0.3333, 0.5, 0.1699], ["Si", 0.5, 0.8333, 0.1699], ["Si", 0.5, 0.3333, 0.1699], ["Si", 0.6667, 0.6667, 0.1699], ["Si", 0.8333, 0.0, 0.1699], ["Si", 0.6667, 0.1667, 0.1699], ["Si", 0.8333, 0.5, 0.1699], ["Si", 0.0, 0.8333, 0.1699], ["Si", 0.0, 0.3333, 0.1699], ["C", 1.0, 0.5, 0.1839], ["C", 0.1667, 0.8333, 0.1839], ["C", 0.0, 0.0, 0.1839], ["C", 0.1667, 0.3333, 0.1839], ["C", 0.3333, 0.6667, 0.1839], ["C", 0.3333, 0.1667, 0.1839], ["C", 0.5, 0.5, 0.1839], ["C", 0.6667, 0.8333, 0.1839], ["C", 0.5, 1.0, 0.1839], ["C", 0.6667, 0.3333, 0.1839], ["C", 0.8333, 0.6667, 0.1839], ["C", 0.8333, 0.1667, 0.1839], ["Si", 1.0, 0.5, 0.2265], ["Si", 0.1667, 0.8333, 0.2265], ["Si", 0.0, 0.0, 0.2265], ["Si", 0.1667, 0.3333, 0.2265], ["Si", 0.3333, 0.6667, 0.2265], ["Si", 0.3333, 0.1667, 0.2265], ["Si", 0.5, 0.5, 0.2265], ["Si", 0.6667, 0.8333, 0.2265], ["Si", 0.5, 1.0, 0.2265], ["Si", 0.6667, 0.3333, 0.2265], ["Si", 0.8333, 0.6667, 0.2265], ["Si", 0.8333, 0.1667, 0.2265], ["C", 0.1667, 0.6667, 0.2407], ["C", 0.3333, 0.0, 0.2407], ["C", 0.1667, 0.1667, 0.2407], ["C", 0.3333, 0.5, 0.2407], ["C", 0.5, 0.8333, 0.2407], ["C", 0.5, 0.3333, 0.2407], ["C", 0.6667, 0.6667, 0.2407], ["C", 0.8333, 0.0, 0.2407], ["C", 0.6667, 0.1667, 0.2407], ["C", 0.8333, 0.5, 0.2407], ["C", 0.0, 0.8333, 0.2407], ["C", 0.0, 0.3333, 0.2407], ["H", 0.1667, 0.6667, 0.2648], ["H", 0.3333, 0.0, 0.2648], ["H", 0.1667, 0.1667, 0.2648], ["H", 0.3333, 0.5, 0.2648], ["H", 0.5, 0.8333, 0.2648], ["H", 0.5, 0.3333, 0.2648], ["H", 0.6667, 0.6667, 0.2648], ["H", 0.8333, 0.0, 0.2648], ["H", 0.6667, 0.1667, 0.2648], ["H", 0.8333, 0.5, 0.2648], ["H", 0.0, 0.8333, 0.2648], ["H", 0.0, 0.3333, 0.2648], ["O", 0.9242, 0.8562, 0.8467], ["Al", 0.8225, 0.8211, 0.946], ["Dy", 0.018, 0.4305, 0.8613], ["O", 0.5074, 0.0095, 0.6548], ["Dy", 0.5098, 0.3508, 0.937], ["O", 0.1449, 0.8993, 0.8907], ["O", 0.4715, 0.4991, 0.9628], ["Al", 0.0994, 0.28, 0.7465], ["O", 0.6736, 0.8177, 0.6553], ["O", 0.1697, 0.8516, 0.8169], ["O", 0.4979, 0.298, 0.7939], ["O", 0.902, 0.3723, 0.6952], ["Al", 0.6516, 0.2452, 0.8776], ["Dy", 0.6389, 0.6171, 0.6914], ["Dy", 0.7084, 0.4318, 0.8165], ["O", 0.2864, 0.0261, 0.7667], ["O", 0.5521, 0.5678, 0.8254], ["Al", 0.0593, 0.4961, 0.7765], ["O", 0.5405, 0.0892, 0.851], ["O", 0.0086, 0.5206, 0.6515], ["O", 0.2228, 0.2307, 0.7633], ["O", 0.9764, 0.9897, 0.9613], ["Al", 0.2476, 0.7348, 0.8196], ["Dy", 0.8652, 0.5113, 0.9279], ["O", 0.1919, 0.3835, 0.8431], ["O", 0.3241, 0.8254, 0.9145], ["O", 0.3658, 0.3537, 0.8989], ["Al", 0.8659, 0.917, 0.7469], ["O", 0.6944, 0.3506, 0.654], ["O", 0.4679, 0.6814, 0.7197], ["O", 0.2186, 0.0768, 0.7077], ["Al", 0.9929, 0.9221, 0.883], ["O", 0.7958, 0.5486, 0.7081], ["O", 0.9865, 0.0916, 0.7326], ["O", 0.1027, 0.67, 0.7588], ["Dy", 0.8435, 0.9898, 0.6837], ["O", 0.821, 0.3341, 0.8976], ["O", 0.8483, 0.6638, 0.8036], ["O", 0.1136, 0.3552, 0.8985], ["O", 0.6711, 0.108, 0.7881], ["Al", 0.7779, 0.2581, 0.7639], ["O", 0.6657, 0.9901, 0.7086], ["O", 0.0943, 0.6041, 0.9103], ["O", 0.9618, 0.3017, 0.7634], ["O", 0.0237, 0.5369, 0.9641], ["O", 0.8075, 0.2839, 0.8372], ["Al", 0.1894, 0.6938, 0.9444], ["Al", 0.2065, 0.2726, 0.8724], ["O", 0.3147, 0.6582, 0.963], ["Al", 0.1737, 0.7506, 0.8835], ["O", 0.6844, 0.3304, 0.9618], ["Al", 0.1493, 0.0513, 0.7466], ["Dy", 0.9563, 0.1588, 0.9249], ["O", 0.0037, 0.8831, 0.7582], ["O", 0.1858, 0.8499, 0.6551], ["O", 0.487, 0.4853, 0.6535], ["Dy", 0.5257, 0.8747, 0.885], ["Dy", 0.3025, 0.4986, 0.927], ["O", 0.536, 0.1698, 0.912], ["Al", 0.1827, 0.9975, 0.6712], ["Al", 0.854, 0.5016, 0.6744], ["O", 0.0048, 0.6426, 0.8592], ["Dy", 0.4017, 0.8098, 0.6859], ["O", 0.8165, 0.1736, 0.9627], ["Al", 0.2594, 0.8462, 0.7616], ["Al", 0.9919, 0.7509, 0.8306], ["O", 0.8506, 0.8486, 0.9082], ["Al", 0.0841, 0.4473, 0.6808], ["Dy", 0.6841, 0.1845, 0.6873], ["O", 0.1468, 0.3222, 0.9607], ["O", 0.8394, 0.6774, 0.9628], ["Dy", 0.5619, 0.9117, 0.7532], ["O", 0.3697, 0.8885, 0.7297], ["O", 0.676, 0.9386, 0.841], ["O", 0.826, 0.6415, 0.654], ["O", 0.3236, 0.1549, 0.6526], ["O", 0.3714, 0.8227, 0.7891], ["O", 0.8428, 0.4393, 0.7754], ["Dy", 0.4613, 0.2424, 0.7467], ["O", 0.6438, 0.2144, 0.7361], ["O", 0.2234, 0.4853, 0.764], ["Dy", 0.3305, 0.3881, 0.8078], ["O", 0.7071, 0.0483, 0.9113], ["O", 0.829, 0.1507, 0.6537], ["O", 0.1746, 0.8341, 0.9632], ["O", 0.6814, 0.5221, 0.913], ["Dy", 0.8927, 0.6441, 0.7507], ["Dy", 0.3057, 0.0078, 0.9282], ["O", 0.8012, 0.8104, 0.7151], ["O", 0.1519, 0.3526, 0.6538], ["O", 0.6767, 0.8266, 0.9626], ["O", 0.4802, 0.4045, 0.7152], ["O", 0.1099, 0.5546, 0.8135], ["O", 0.6185, 0.3724, 0.8597], ["O", 0.7319, 0.8717, 0.7731], ["O", 0.4735, 0.6594, 0.8961], ["O", 0.3358, 0.6565, 0.6509], ["O", 0.0276, 0.0009, 0.6549], ["Al", 0.6867, 0.0991, 0.8279], ["O", 0.5037, 0.02, 0.9625], ["Dy", 0.5616, 0.535, 0.8763], ["Dy", 0.3588, 0.0821, 0.8211], ["Dy", 0.7293, 0.7923, 0.818], ["O", 0.0683, 0.107, 0.8876], ["O", 0.1737, 0.3701, 0.7113], ["O", 0.2848, 0.2091, 0.8409], ["Dy", 0.3127, 0.3181, 0.6824], ["Al", 0.2855, 0.5565, 0.7273], ["Al", 0.6566, 0.1355, 0.9391], ["O", 0.3296, 0.1647, 0.9628], ["O", 0.1939, 0.6091, 0.702], ["O", 0.3061, 0.7622, 0.8567]]}, "structure_after_r2scan": {"lattice_angstrom": [[9.228, 5.328, 0.0], [-9.228, 5.328, 0.0], [0.0, 0.0, 44.461]], "sites_fractional": [["Si", 0.0038, 0.5034, 0.6144], ["Si", 0.1693, 0.8311, 0.6172], ["Si", 0.004, 0.9972, 0.6161], ["Si", 0.1643, 0.3365, 0.6171], ["Si", 0.3337, 0.6629, 0.6152], ["Si", 0.3344, 0.1635, 0.6155], ["Si", 0.4972, 0.4946, 0.6166], ["Si", 0.6654, 0.8249, 0.6179], ["Si", 0.5015, 0.9986, 0.6179], ["Si", 0.6725, 0.3336, 0.6167], ["Si", 0.8326, 0.6603, 0.6171], ["Si", 0.8327, 0.1609, 0.6169], ["C", 0.1694, 0.6679, 0.6013], ["C", 0.3348, 0.9977, 0.6025], ["C", 0.1677, 0.1683, 0.603], ["C", 0.3329, 0.496, 0.6017], ["C", 0.5029, 0.8326, 0.6031], ["C", 0.5024, 0.3301, 0.6031], ["C", 0.6659, 0.6612, 0.6029], ["C", 0.8345, 0.9947, 0.6034], ["C", 0.6679, 0.1647, 0.6031], ["C", 0.835, 0.4986, 0.6014], ["C", 0.0005, 0.8294, 0.6031], ["C", 0.9978, 0.3313, 0.6026], ["Si", 0.1672, 0.6676, 0.5594], ["Si", 0.3337, 0.9992, 0.5599], ["Si", 0.1668, 0.1675, 0.56], ["Si", 0.3331, 0.4989, 0.5597], ["Si", 0.5009, 0.8335, 0.5603], ["Si", 0.5006, 0.3326, 0.56], ["Si", 0.6663, 0.6657, 0.5602], ["Si", 0.8332, 0.9986, 0.5602], ["Si", 0.6667, 0.1663, 0.5602], ["Si", 0.8333, 0.4997, 0.5594], ["Si", 0.9998, 0.8322, 0.5601], ["Si", 0.9994, 0.3328, 0.5598], ["C", 0.1667, 0.5, 0.5457], ["C", 0.3333, 0.8333, 0.5457], ["C", 0.1667, 1.0, 0.5457], ["C", 0.3333, 0.3333, 0.5457], ["C", 0.5, 0.6667, 0.5457], ["C", 0.5, 0.1667, 0.5457], ["C", 0.6667, 0.5, 0.5457], ["C", 0.8333, 0.8333, 0.5457], ["C", 0.6667, 1.0, 0.5457], ["C", 0.8333, 0.3333, 0.5457], ["C", 0.0, 0.6667, 0.5457], ["C", 0.0, 0.1667, 0.5457], ["Si", 0.1667, 0.5, 0.5031], ["Si", 0.3333, 0.8333, 0.5031], ["Si", 0.1667, 1.0, 0.5031], ["Si", 0.3333, 0.3333, 0.5031], ["Si", 0.5, 0.6667, 0.5031], ["Si", 0.5, 0.1667, 0.5031], ["Si", 0.6667, 0.5, 0.5031], ["Si", 0.8333, 0.8333, 0.5031], ["Si", 0.6667, 1.0, 0.5031], ["Si", 0.8333, 0.3333, 0.5031], ["Si", 0.0, 0.6667, 0.5031], ["Si", 0.0, 0.1667, 0.5031], ["C", 0.1667, 0.6667, 0.4889], ["C", 0.3333, 0.0, 0.4889], ["C", 0.1667, 0.1667, 0.4889], ["C", 0.3333, 0.5, 0.4889], ["C", 0.5, 0.8333, 0.4889], ["C", 0.5, 0.3333, 0.4889], ["C", 0.6667, 0.6667, 0.4889], ["C", 0.8333, 0.0, 0.4889], ["C", 0.6667, 0.1667, 0.4889], ["C", 0.8333, 0.5, 0.4889], ["C", 0.0, 0.8333, 0.4889], ["C", 0.0, 0.3333, 0.4889], ["Si", 0.1667, 0.6667, 0.4465], ["Si", 0.3333, 0.0, 0.4465], ["Si", 0.1667, 0.1667, 0.4465], ["Si", 0.3333, 0.5, 0.4465], ["Si", 0.5, 0.8333, 0.4465], ["Si", 0.5, 0.3333, 0.4465], ["Si", 0.6667, 0.6667, 0.4465], ["Si", 0.8333, 0.0, 0.4465], ["Si", 0.6667, 0.1667, 0.4465], ["Si", 0.8333, 0.5, 0.4465], ["Si", 0.0, 0.8333, 0.4465], ["Si", 0.0, 0.3333, 0.4465], ["C", 1.0, 0.5, 0.4324], ["C", 0.1667, 0.8333, 0.4324], ["C", 0.0, 0.0, 0.4324], ["C", 0.1667, 0.3333, 0.4324], ["C", 0.3333, 0.6667, 0.4324], ["C", 0.3333, 0.1667, 0.4324], ["C", 0.5, 0.5, 0.4324], ["C", 0.6667, 0.8333, 0.4324], ["C", 0.5, 1.0, 0.4324], ["C", 0.6667, 0.3333, 0.4324], ["C", 0.8333, 0.6667, 0.4324], ["C", 0.8333, 0.1667, 0.4324], ["Si", 1.0, 0.5, 0.3898], ["Si", 0.1667, 0.8333, 0.3898], ["Si", 0.0, 0.0, 0.3898], ["Si", 0.1667, 0.3333, 0.3898], ["Si", 0.3333, 0.6667, 0.3898], ["Si", 0.3333, 0.1667, 0.3898], ["Si", 0.5, 0.5, 0.3898], ["Si", 0.6667, 0.8333, 0.3898], ["Si", 0.5, 1.0, 0.3898], ["Si", 0.6667, 0.3333, 0.3898], ["Si", 0.8333, 0.6667, 0.3898], ["Si", 0.8333, 0.1667, 0.3898], ["C", 0.1667, 0.6667, 0.3757], ["C", 0.3333, 0.0, 0.3757], ["C", 0.1667, 0.1667, 0.3757], ["C", 0.3333, 0.5, 0.3757], ["C", 0.5, 0.8333, 0.3757], ["C", 0.5, 0.3333, 0.3757], ["C", 0.6667, 0.6667, 0.3757], ["C", 0.8333, 0.0, 0.3757], ["C", 0.6667, 0.1667, 0.3757], ["C", 0.8333, 0.5, 0.3757], ["C", 0.0, 0.8333, 0.3757], ["C", 0.0, 0.3333, 0.3757], ["H", 0.1667, 0.6667, 0.3516], ["H", 0.3333, 0.0, 0.3516], ["H", 0.1667, 0.1667, 0.3516], ["H", 0.3333, 0.5, 0.3516], ["H", 0.5, 0.8333, 0.3516], ["H", 0.5, 0.3333, 0.3516], ["H", 0.6667, 0.6667, 0.3516], ["H", 0.8333, 0.0, 0.3516], ["H", 0.6667, 0.1667, 0.3516], ["H", 0.8333, 0.5, 0.3516], ["H", 0.0, 0.8333, 0.3516], ["H", 0.0, 0.3333, 0.3516], ["Si", 0.0034, 0.5063, 0.0009], ["Si", 0.1663, 0.8357, 0.001], ["Si", 0.9957, 0.002, 0.9988], ["Si", 0.161, 0.3321, 0.9981], ["Si", 0.3306, 0.6668, 0.0007], ["Si", 0.3291, 0.1661, 0.9999], ["Si", 0.494, 0.5024, 0.9998], ["Si", 0.6658, 0.8337, 0.9989], ["Si", 0.5013, 0.0059, 0.9986], ["Si", 0.6704, 0.3352, 0.0003], ["Si", 0.8323, 0.6686, 0.0007], ["Si", 0.8297, 0.1698, 0.0001], ["C", 0.1678, 0.6709, 0.0154], ["C", 0.3333, 0.0019, 0.0139], ["C", 0.1633, 0.1672, 0.0131], ["C", 0.328, 0.4992, 0.0141], ["C", 0.4993, 0.8358, 0.0124], ["C", 0.4999, 0.3352, 0.0127], ["C", 0.664, 0.6664, 0.014], ["C", 0.8311, 0.0026, 0.0137], ["C", 0.6651, 0.1685, 0.0147], ["C", 0.8341, 0.5027, 0.0141], ["C", 0.9994, 0.8367, 0.0137], ["C", 0.9982, 0.3357, 0.0136], ["Si", 0.167, 0.6674, 0.0571], ["Si", 0.3336, 0.0002, 0.0564], ["Si", 0.1655, 0.1665, 0.0561], ["Si", 0.3319, 0.4994, 0.0564], ["Si", 0.5002, 0.834, 0.0559], ["Si", 0.5002, 0.3336, 0.0561], ["Si", 0.6659, 0.6664, 0.0564], ["Si", 0.833, 0.0004, 0.0562], ["Si", 0.6662, 0.1666, 0.0567], ["Si", 0.8333, 0.5003, 0.0567], ["Si", 0.0, 0.8343, 0.0565], ["Si", 0.9999, 0.3336, 0.0563], ["C", 0.1667, 0.5, 0.0707], ["C", 0.3333, 0.8333, 0.0707], ["C", 0.1667, 1.0, 0.0707], ["C", 0.3333, 0.3333, 0.0707], ["C", 0.5, 0.6667, 0.0707], ["C", 0.5, 0.1667, 0.0707], ["C", 0.6667, 0.5, 0.0707], ["C", 0.8333, 0.8333, 0.0707], ["C", 0.6667, 1.0, 0.0707], ["C", 0.8333, 0.3333, 0.0707], ["C", 0.0, 0.6667, 0.0707], ["C", 0.0, 0.1667, 0.0707], ["Si", 0.1667, 0.5, 0.1133], ["Si", 0.3333, 0.8333, 0.1133], ["Si", 0.1667, 1.0, 0.1133], ["Si", 0.3333, 0.3333, 0.1133], ["Si", 0.5, 0.6667, 0.1133], ["Si", 0.5, 0.1667, 0.1133], ["Si", 0.6667, 0.5, 0.1133], ["Si", 0.8333, 0.8333, 0.1133], ["Si", 0.6667, 1.0, 0.1133], ["Si", 0.8333, 0.3333, 0.1133], ["Si", 0.0, 0.6667, 0.1133], ["Si", 0.0, 0.1667, 0.1133], ["C", 0.1667, 0.6667, 0.1274], ["C", 0.3333, 0.0, 0.1274], ["C", 0.1667, 0.1667, 0.1274], ["C", 0.3333, 0.5, 0.1274], ["C", 0.5, 0.8333, 0.1274], ["C", 0.5, 0.3333, 0.1274], ["C", 0.6667, 0.6667, 0.1274], ["C", 0.8333, 0.0, 0.1274], ["C", 0.6667, 0.1667, 0.1274], ["C", 0.8333, 0.5, 0.1274], ["C", 0.0, 0.8333, 0.1274], ["C", 0.0, 0.3333, 0.1274], ["Si", 0.1667, 0.6667, 0.1699], ["Si", 0.3333, 0.0, 0.1699], ["Si", 0.1667, 0.1667, 0.1699], ["Si", 0.3333, 0.5, 0.1699], ["Si", 0.5, 0.8333, 0.1699], ["Si", 0.5, 0.3333, 0.1699], ["Si", 0.6667, 0.6667, 0.1699], ["Si", 0.8333, 0.0, 0.1699], ["Si", 0.6667, 0.1667, 0.1699], ["Si", 0.8333, 0.5, 0.1699], ["Si", 0.0, 0.8333, 0.1699], ["Si", 0.0, 0.3333, 0.1699], ["C", 1.0, 0.5, 0.1839], ["C", 0.1667, 0.8333, 0.1839], ["C", 0.0, 0.0, 0.1839], ["C", 0.1667, 0.3333, 0.1839], ["C", 0.3333, 0.6667, 0.1839], ["C", 0.3333, 0.1667, 0.1839], ["C", 0.5, 0.5, 0.1839], ["C", 0.6667, 0.8333, 0.1839], ["C", 0.5, 1.0, 0.1839], ["C", 0.6667, 0.3333, 0.1839], ["C", 0.8333, 0.6667, 0.1839], ["C", 0.8333, 0.1667, 0.1839], ["Si", 1.0, 0.5, 0.2265], ["Si", 0.1667, 0.8333, 0.2265], ["Si", 0.0, 0.0, 0.2265], ["Si", 0.1667, 0.3333, 0.2265], ["Si", 0.3333, 0.6667, 0.2265], ["Si", 0.3333, 0.1667, 0.2265], ["Si", 0.5, 0.5, 0.2265], ["Si", 0.6667, 0.8333, 0.2265], ["Si", 0.5, 1.0, 0.2265], ["Si", 0.6667, 0.3333, 0.2265], ["Si", 0.8333, 0.6667, 0.2265], ["Si", 0.8333, 0.1667, 0.2265], ["C", 0.1667, 0.6667, 0.2407], ["C", 0.3333, 0.0, 0.2407], ["C", 0.1667, 0.1667, 0.2407], ["C", 0.3333, 0.5, 0.2407], ["C", 0.5, 0.8333, 0.2407], ["C", 0.5, 0.3333, 0.2407], ["C", 0.6667, 0.6667, 0.2407], ["C", 0.8333, 0.0, 0.2407], ["C", 0.6667, 0.1667, 0.2407], ["C", 0.8333, 0.5, 0.2407], ["C", 0.0, 0.8333, 0.2407], ["C", 0.0, 0.3333, 0.2407], ["H", 0.1667, 0.6667, 0.2648], ["H", 0.3333, 0.0, 0.2648], ["H", 0.1667, 0.1667, 0.2648], ["H", 0.3333, 0.5, 0.2648], ["H", 0.5, 0.8333, 0.2648], ["H", 0.5, 0.3333, 0.2648], ["H", 0.6667, 0.6667, 0.2648], ["H", 0.8333, 0.0, 0.2648], ["H", 0.6667, 0.1667, 0.2648], ["H", 0.8333, 0.5, 0.2648], ["H", 0.0, 0.8333, 0.2648], ["H", 0.0, 0.3333, 0.2648], ["O", 0.9306, 0.8612, 0.8466], ["Al", 0.8243, 0.8229, 0.9461], ["Dy", 0.0364, 0.4426, 0.8625], ["O", 0.5065, 0.0036, 0.6549], ["Dy", 0.5076, 0.3441, 0.9378], ["O", 0.1535, 0.908, 0.8904], ["O", 0.4716, 0.496, 0.9632], ["Al", 0.0711, 0.2571, 0.745], ["O", 0.6677, 0.8105, 0.6551], ["O", 0.1793, 0.8623, 0.8166], ["O", 0.4782, 0.2965, 0.7959], ["O", 0.907, 0.3646, 0.6943], ["Al", 0.6691, 0.248, 0.8783], ["Dy", 0.6473, 0.6061, 0.6901], ["Dy", 0.6898, 0.4494, 0.8162], ["O", 0.3162, 0.0375, 0.7639], ["O", 0.5625, 0.5649, 0.825], ["Al", 0.1243, 0.5301, 0.7763], ["O", 0.5466, 0.0957, 0.8507], ["O", 0.0112, 0.5202, 0.6514], ["O", 0.186, 0.211, 0.7656], ["O", 0.9756, 0.9918, 0.9614], ["Al", 0.264, 0.7523, 0.821], ["Dy", 0.8631, 0.5211, 0.9297], ["O", 0.1953, 0.3846, 0.8443], ["O", 0.3222, 0.818, 0.9156], ["O", 0.3659, 0.352, 0.9], ["Al", 0.8667, 0.915, 0.7469], ["O", 0.6961, 0.3458, 0.6541], ["O", 0.4704, 0.6348, 0.7109], ["O", 0.1967, 0.068, 0.7074], ["Al", 0.997, 0.9247, 0.8834], ["O", 0.8072, 0.5427, 0.7082], ["O", 0.9271, 0.0901, 0.7328], ["O", 0.1153, 0.6795, 0.7603], ["Dy", 0.8399, 0.9779, 0.6834], ["O", 0.806, 0.3168, 0.9085], ["O", 0.8603, 0.6712, 0.8027], ["O", 0.1206, 0.3634, 0.8995], ["O", 0.7093, 0.1324, 0.7921], ["Al", 0.7968, 0.2748, 0.7656], ["O", 0.6512, 0.9661, 0.7055], ["O", 0.0869, 0.606, 0.91], ["O", 0.9881, 0.3489, 0.7644], ["O", 0.0222, 0.5359, 0.9645], ["O", 0.8203, 0.2676, 0.8489], ["Al", 0.1846, 0.6892, 0.9448], ["Al", 0.2065, 0.2725, 0.8739], ["O", 0.3122, 0.6565, 0.9635], ["Al", 0.177, 0.7561, 0.8841], ["O", 0.6854, 0.3368, 0.9626], ["Al", 0.1733, 0.0542, 0.7479], ["Dy", 0.9607, 0.1702, 0.9264], ["O", 0.0144, 0.8964, 0.7578], ["O", 0.1759, 0.8463, 0.6545], ["O", 0.4869, 0.4791, 0.6534], ["Dy", 0.5287, 0.8732, 0.8874], ["Dy", 0.3103, 0.5011, 0.929], ["O", 0.5321, 0.1658, 0.9108], ["Al", 0.1742, 0.9933, 0.6706], ["Al", 0.8572, 0.4951, 0.674], ["O", 0.0172, 0.6502, 0.8579], ["Dy", 0.4251, 0.7995, 0.6859], ["O", 0.8187, 0.1768, 0.9633], ["Al", 0.2813, 0.8521, 0.7617], ["Al", 0.0007, 0.7586, 0.8301], ["O", 0.8566, 0.8331, 0.9084], ["Al", 0.0906, 0.4499, 0.6797], ["Dy", 0.6872, 0.175, 0.6859], ["O", 0.1477, 0.3237, 0.9613], ["O", 0.8383, 0.6784, 0.9636], ["Dy", 0.5931, 0.9505, 0.7539], ["O", 0.3867, 0.8694, 0.7308], ["O", 0.673, 0.9314, 0.8427], ["O", 0.8264, 0.6365, 0.6538], ["O", 0.3189, 0.151, 0.653], ["O", 0.3912, 0.8432, 0.7913], ["O", 0.7624, 0.4184, 0.7702], ["Dy", 0.5169, 0.2632, 0.7495], ["O", 0.6623, 0.1814, 0.7374], ["O", 0.2762, 0.5167, 0.7657], ["Dy", 0.3243, 0.3839, 0.8074], ["O", 0.7103, 0.0435, 0.9121], ["O", 0.8273, 0.1421, 0.6537], ["O", 0.1746, 0.8321, 0.9634], ["O", 0.6739, 0.5205, 0.914], ["Dy", 0.9015, 0.6485, 0.7501], ["Dy", 0.3125, 0.0062, 0.9293], ["O", 0.8099, 0.8009, 0.7158], ["O", 0.1544, 0.3486, 0.6546], ["O", 0.6774, 0.8258, 0.9627], ["O", 0.4964, 0.3804, 0.7142], ["O", 0.1367, 0.5682, 0.8141], ["O", 0.6443, 0.3835, 0.8609], ["O", 0.7293, 0.8631, 0.773], ["O", 0.4759, 0.6573, 0.8969], ["O", 0.3229, 0.6501, 0.6507], ["O", 0.0216, 0.9972, 0.654], ["Al", 0.6981, 0.1003, 0.8316], ["O", 0.5117, 0.0306, 0.9618], ["Dy", 0.5569, 0.5278, 0.8772], ["Dy", 0.3657, 0.0886, 0.8239], ["Dy", 0.7335, 0.7965, 0.8184], ["O", 0.0632, 0.1083, 0.8885], ["O", 0.1764, 0.3565, 0.714], ["O", 0.2891, 0.2139, 0.8434], ["Dy", 0.3194, 0.3158, 0.6833], ["Al", 0.2988, 0.5431, 0.7262], ["Al", 0.6711, 0.1534, 0.9373], ["O", 0.3252, 0.161, 0.9631], ["O", 0.2018, 0.5999, 0.7037], ["O", 0.3148, 0.7737, 0.8583]]}, "definitions": "The barrier for holes is the channel's valence edge less the insulator's, and that for electrons is the insulator's conduction edge less the channel's. By our own rule, the glass's valence edge passes over one filled level for every 20 anions, which in oxides usually puts it 0.2 to 0.7 eV under the highest, and with nitrogen can put it further. Its conduction edge passes over up to as many empty levels that are spread over fewer than ten atoms.", "run_times": ["r²SCAN and HSE06 on the channel's crystal in our DFT code (8 atoms): 8 s on 16 vCPUs (Intel Xeon).", "melt, quench and vibrations of the glass with PET-MAD, 6 runs (110 atoms): 908 to 1,233 s each on 4 vCPUs (Intel Xeon).", "r²SCAN relaxation of the glass in our DFT code, 6 runs (110 atoms): 151 to 735 s each on 16 vCPUs (AMD EPYC, Intel Xeon).", "levels of the glass in our DFT code, once with HSE06 and twice with dielectric-dependent PBE0, 6 runs (110 atoms): 207 to 403 s each on 16 vCPUs (AMD EPYC, Intel Xeon).", "melt and quench of the insulator on the channel with PET-MAD, 10 runs (280 atoms): 691 to 2,024 s each on 16 vCPUs (AMD EPYC, Intel Xeon).", "r²SCAN relaxation of the stack in our DFT code, 10 runs (376 atoms): 154 to 596 s each on 16 vCPUs (AMD EPYC, Intel Xeon)."]}